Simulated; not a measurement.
{"material": "amorphous Hf₅₁Al₃₄La₁₅ oxide", "nominal_atomic_percent": {"Al": 12.34, "Hf": 18.51, "La": 5.44, "O": 63.7}, "how_its_cells_were_made": "The learned potential PET-MAD-S 1.6 cooled 6 melts of about 101 atoms (starting temperature 4200 to 4500 K) at 92 to 98 K/ps, with its pressure corrected to DFT's, to 45% of their starting temperature, and then to 300 K in a few ps. VASP, in r²SCAN+rVV10 without spin, then relaxed each glass's atoms and volume at 0 K. Springs kept the hot anions from pairing. So fast a quench leaves more disorder than a real glass has, and the composition may really crystallise or unmix.", "cell": "Number 4 of 6. One cell's values scatter about the glass's.", "atoms_in_the_cell": {"Al": 13, "Hf": 19, "La": 5, "O": 65}, "structure": {"method": "A learned potential's quench, last relaxed in r²SCAN+rVV10 by our DFT code.", "cubic_cell_side_angstrom": 10.793, "positions_angstrom": {"Al": [[0.48, 10.53, 4.41], [0.4, 10.53, 9.7], [3.65, 3.62, 10.68], [8.95, 8.57, 3.07], [10.01, 1.77, 6.81], [5.93, 4.9, 0.84], [1.6, 8.49, 5.6], [9.28, 9.15, 6.55], [8.2, 10.25, 0.87], [1.2, 5.59, 6.75], [10.02, 2.28, 3.87], [1.77, 8.03, 8.5], [1.48, 0.7, 1.19]], "Hf": [[9.04, 8.15, 9.17], [9.44, 5.53, 4.37], [5.06, 7.38, 2.46], [5.46, 2.2, 8.09], [1.4, 4.48, 2.36], [3.38, 9.66, 10.62], [5.37, 1.12, 0.78], [3.28, 0.11, 3.54], [3.7, 5.86, 5.19], [8.43, 6.19, 0.72], [6.96, 7.51, 5.75], [1.57, 2.17, 8.64], [0.77, 5.13, 10.17], [3.32, 10.75, 6.88], [6.72, 10.14, 8.75], [7.81, 3.22, 2.32], [4.6, 3.51, 3.19], [6.94, 3.51, 5.66], [2.22, 2.84, 5.38]], "La": [[5.32, 6.56, 8.72], [9.26, 2.15, 10.32], [6.57, 0.11, 4.43], [1.23, 7.95, 2.18], [8.81, 5.0, 7.92]], "O": [[4.47, 2.21, 9.99], [4.74, 4.96, 10.38], [7.64, 9.15, 10.34], [1.92, 0.64, 5.41], [3.29, 2.03, 7.29], [2.45, 8.9, 7.08], [8.71, 7.37, 4.34], [2.31, 3.83, 9.58], [10.42, 5.23, 6.15], [7.68, 5.52, 5.77], [9.37, 2.03, 2.27], [7.86, 9.4, 5.57], [6.5, 2.61, 3.75], [9.99, 6.41, 10.08], [8.63, 2.83, 6.91], [9.69, 10.64, 10.78], [0.07, 9.34, 5.86], [2.84, 4.4, 3.94], [1.31, 6.32, 8.35], [0.01, 4.06, 0.94], [10.56, 3.73, 9.02], [6.24, 4.03, 7.69], [3.64, 1.99, 4.14], [3.75, 8.61, 1.48], [9.06, 7.51, 7.24], [10.42, 9.44, 3.29], [10.01, 1.0, 5.1], [5.72, 3.11, 1.43], [7.66, 4.2, 0.37], [2.03, 9.27, 4.1], [5.29, 10.26, 10.41], [7.79, 9.72, 2.48], [1.82, 5.94, 0.94], [0.27, 8.83, 9.03], [7.66, 6.53, 9.44], [5.15, 4.36, 4.99], [9.41, 7.68, 1.59], [8.7, 9.92, 8.05], [0.87, 1.53, 10.58], [6.05, 7.99, 4.03], [8.37, 5.18, 2.56], [2.61, 4.56, 6.49], [5.09, 6.71, 6.37], [1.37, 9.83, 0.45], [3.25, 8.04, 9.46], [7.38, 1.08, 0.91], [2.22, 0.11, 8.9], [3.25, 0.6, 1.16], [5.16, 5.32, 2.42], [6.48, 6.7, 0.95], [4.36, 10.31, 5.17], [0.76, 2.65, 6.79], [1.26, 0.68, 2.92], [7.04, 1.36, 9.01], [5.02, 0.05, 7.88], [3.07, 3.45, 1.55], [6.13, 1.77, 6.22], [1.84, 6.81, 5.66], [5.15, 0.29, 2.63], [3.48, 6.98, 3.56], [10.54, 0.99, 8.37], [0.71, 3.17, 3.95], [6.48, 8.38, 7.73], [8.77, 3.48, 4.33], [0.33, 5.94, 3.31]]}}, "density": {"method": "The volume that VASP's r²SCAN+rVV10 gave after the learned potential's quench.", "known_error": "It was 4% from the measured density (root mean square) in 45 oxide glasses and dense films.", "g_per_cm3": 7.23}, "thermal_conductivity": {"method": "Calculated by the harmonic theory of Allen and Feldman, in r²SCAN+rVV10 without spin, by our plane-wave PAW DFT code. That relaxed the cell's atoms again at its volume, to 0.003 eV/Å, and found its force constants by perturbation theory, at 500 eV and Γ. They were interpolated to 4×4×4 wavevectors, with the long-ranged forces of the Born charges. A mode's diffusivity sums its couplings to the others by the heat flux, and we gave that sum's delta function a Gaussian's standard deviation of 1.2 meV, which is four spacings of the lower half of the modes. The modes have Bose–Einstein statistics, and the structure is frozen at every temperature. Anharmonicity, the long free paths of sound waves, any electrons' heat and a film's interfaces are left out.", "known_error": "It usually reads low, and it failed its check on films. For about 55 bulk oxide glasses at room temperature, it gave a median 0.8 of the measured value, and 0.65 to 1.1 for eight in ten. About a quarter of those were measured as diffusivities, which we multiplied by our own heat capacities. For 19 oxide and nitride films the median was 0.8 too, but that range was 0.5 to 1.6, and it predicted the changes between one laboratory's films no better than assuming none. In–Zn and In–Ga–Zn oxides read 0.45 to 0.75, and no oxide of Hf or Zr could be checked. Other temperatures are nearly unchecked, and the cold values can be much lower still, as Si₃N₄'s was at 100 K.", "at_300_k_w_per_m_k": 0.785, "along_x_y_and_z_at_300_k_w_per_m_k": [0.759, 0.733, 0.864], "by_temperature_w_per_m_k": {"100 K": 0.35, "150 K": 0.504, "200 K": 0.627, "250 K": 0.718, "300 K": 0.785, "400 K": 0.871, "500 K": 0.92, "600 K": 0.949}}, "dielectric_response": {"method": "Perturbation theory in r²SCAN+rVV10 by our DFT code, on a shifted 2×2×2 mesh, with the ions' part from the harmonic modes at Γ. One soft mode can dominate that part in a cell.", "known_error": "These weren't themselves checked against measurements. In 356 oxide cells both constants were a median 2% above those of a method in VASP, whose static constant erred by about 25% against measured oxides. That one was 1.6 to 1.8 times too high for five of nine films with much La or Zr, and only 0.4 to 0.6 of the four highest measured constants, those of Nb₂O₅, SrTa₂O₆, LaLuO₃ and a bismuth borate.", "electronic_dielectric_constant": 3.88, "static_dielectric_constant": 15.8, "mean_born_charges_e": {"Al": 2.91, "Hf": 4.74, "La": 4.2, "O": -2.29}}, "run_times": ["r²SCAN+rVV10 relaxation, perturbation theory with a field and Allen–Feldman sums in our DFT code (102 atoms): 670 s on 16 vCPUs (AMD EPYC)."]}